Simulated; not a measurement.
{"formula": "Sr6AuAs2N", "space_group": "P2_1/c", "property": "orbital make-up of the electronic states", "method": {"name": "r²SCAN+rVV10, with Löwdin's projections of the states", "program": "our DFT code", "known_error": "In our tests on 61 crystals, our DFT code and VASP agreed within 0.05 eV on a centre and 1 point on a share nine times in ten, but another choice of orbitals often changes a share by 10 to 60% of itself, and typically moves a centre by 0.1 eV, or by 0.3 for an early metal's d and 0.7 for a metal's p."}, "notes": ["Our DFT code projects the states on free atoms' orbitals, made orthogonal by Löwdin's method, and our own script averages over energy, so counts and shares are approximate.", "A shell's centre is the mean energy of the middle 80% of its filled states, over all its element's atoms, and its marks are the means around their 10% and 90% points. Its count includes its share of the bonds, so a formally empty shell has one too.", "What a shell has below the lowest energy that is counted, as in the 2s bands of N, O and F, is left out, so its count can be short.", "Energies are from the Fermi level, and states are counted down to −12 eV, or −17 for As 4s. A shell may have gaps between its marks, so its centre is a mean and needn't be a level. Weight in a distant band can pull a mark far out, and the centre too.", "Densities of states are of both spins, and are converged to about 5%, except beside narrow peaks and in dips. Those at the Fermi level are averaged over about 0.1 eV, so beside a steep edge they take in its tail.", "The rest of the states lies in shells that aren't named, such as most elements' outer s, or in no orbital, as between the atoms. Most metals' empty p shells aren't projected on, so their neighbours' counts and shares take in part of that weight.", "The empty d shell of Sr is projected on for the shares, and not for the counts.", "The d shell of Sr is wide enough to take in part of the neighbours' states, so its weight at the Fermi level can be too high.", "These states are calculated without spin–orbit coupling, which would split Au 5d."], "caution": "The crystal's structure or ground state is in some doubt; see the notes after the results.", "values": {"filled_shells": {"Au 5d": {"electrons_per_atom": 9.9, "centre_eV": -4.84, "lower_mark_eV": -4.9, "upper_mark_eV": -4.7}, "As 4s": {"electrons_per_atom": 1.8, "centre_eV": -10.33, "lower_mark_eV": -10.4, "upper_mark_eV": -9.7}, "As 4p": {"electrons_per_atom": 4.9, "centre_eV": -2.24, "lower_mark_eV": -3.0, "upper_mark_eV": -1.8}, "N 2p": {"electrons_per_atom": 4.9, "centre_eV": -2.13, "lower_mark_eV": -2.8, "upper_mark_eV": -1.8}}, "states_at_the_fermi_level_per_eV_per_atom": 0.13, "mean_states_per_eV_per_atom_in_ranges_from_the_fermi_level": {"−1.5 to 0 eV": 0.13, "−0.3 to 0 eV": 0.57, "0 to 0.3 eV": 0.26, "0 to 1.5 eV": 0.58}, "shares_at_the_fermi_level_percent": {"Sr 4d": 54, "As 4p": 10, "N 2p": 3, "As 4s": 2, "the rest": 31}, "states_at_the_fermi_level_per_eV_per_atom_of_its_element": {"Sr 4d": 0.12, "Au 5d": 0.004, "As 4s": 0.011, "As 4p": 0.064, "N 2p": 0.037}}, "structure": {"cell": {"a": 7.261, "b": 7.983, "c": 12.249, "beta": 121.87}, "sites": [["Sr", "4e", 0.1425, 0.167, 0.4393], ["Sr", "4e", 0.2759, 0.7122, 0.4271], ["Sr", "4e", 0.4206, 0.0547, 0.2729], ["Au", "2a", 0, 0, 0], ["As", "4e", 0.1925, 0.1005, 0.7387], ["N", "2d", 0.5, 0, 0.5]], "relaxed_in": "r²SCAN+rVV10", "starting_structure": "a calculated one from the Alexandria database"}, "ground_state": {"method": "r²SCAN+rVV10", "program": "our DFT code", "energy_above_hull_meV_per_atom": 101, "magnetic_order": "none"}, "notes_on_the_results": {"notes": ["Within 1.5 eV of the Fermi level the density of states, per eV and atom and averaged over about 0.1 eV, is highest (0.88) at +1.25 eV. Unaveraged, it is under 0.002, as in a gap or a very light band, from about −1.63 to −0.43 eV.", "The remaining notes are on the crystal's structure and ground state.", "The ground state's bands, in r²SCAN+rVV10, touch or overlap only slightly, and that functional can close a real gap.", "Spin–orbit coupling takes the ground state's density of states at the Fermi level from 0.13 to 0.10 per eV per atom."]}, "run_times": {"this_property": ["Our DFT code, r²SCAN+rVV10 single point with density of states, 2 runs (20 atoms, 100 k-points, 567-point k-mesh for the density of states): 2.4 to 3.2 min each on 16 vCPUs (Intel Xeon).", "Of these, the runs added for the analysis of the shells (methods run: r²SCAN+rVV10) used 39 vCPU-minutes.", "Of these, the runs added for the analysis of the Fermi level (methods run: r²SCAN+rVV10) used 52 vCPU-minutes.", "A calculation may also rest on runs that weren't added for it."]}}